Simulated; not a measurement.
{"material": "amorphous Ge₃₀Se₇₀", "family": "selector and phase-change alloys", "design": {"base": "Se", "second": "Ge", "second_percent": 30, "third": null, "third_percent": 0, "fourth": null, "fourth_percent": 0}, "nominal_atomic_percent": {"Ge": 30.0, "Se": 70.0}, "method": "One cell of this glass, which learned potentials quenched from the melt and DFT then relaxed. One cell's values scatter about the glass's. The melts were cooled under a load, which was chosen to bring six trial glasses near their measured densities. So fast a quench leaves more disorder than a real glass has, and the composition may really crystallise or unmix. VASP then calculated the cells in r²SCAN+rVV10 at one k-point, without spin. A learned potential proposes how the ions follow a strain or a field, and directions in which it slides are pinned. That can leave one cell's modulus a fifth too high. The moduli are Voigt's averages, an upper bound. Neighbours are counted within 0.4 Å of the sum of their covalent radii but not across four-membered rings, and their means are over the atoms. The mean bond length averages each kind of bond's median. The formation energy is from the elements' crystals and molecules, with no correction. The electrons' responses are plain r²SCAN's. The spectrum is of independent electrons on a finer mesh, with the empty bands raised by HSE06's shift. Tauc's line is fitted where α is 100,000 to 400,000 per cm. The index is at 1550 nm, from that spectrum alone. The index leaves out the defects' absorption, below the Tauc gap or under 0.25 eV in r²SCAN. A nearly gapless cell's index can be a fifth from the others'.", "check_against_measurements": {"summary": "Against measurements on chalcogenide films and glasses, this method's mean error, and its root-mean-square error in a change, were: density 3% low and 4% (32 cases, and 1 with no value); Young's modulus 14% low and 20% (32 cases); index 7% high and 11% (18 cases); dielectric constant κ 4% high and 24% (8 cases, and 2 with no value); Tauc gap 22% low and 29% (27 cases). Over amorphous materials of all sorts, they were 1% high and 2% for 50 bond lengths, and 1% high and 13% for 53 coordination numbers. Between like materials the Tauc gap did no better than predicting no change. There were too few cases to judge dielectric constant κ. No formation energy or thermal conductivity was compared.", "properties": {"density": {"bar": "met", "least_change_taken_as_resolved": "10%"}, "Young's modulus": {"bar": "missed, with an error in a change of 20%, against a bar of 13% and 44% for predicting no change", "least_change_taken_as_resolved": "22%"}, "refractive index": {"bar": "missed, with an error in a change of 11%, against a bar of 3.5% and 22% for predicting no change", "least_change_taken_as_resolved": "13%"}, "mean bond length": {"bar": "missed, with an error in a change of 2.7% among films, against a bar of 2% and 22% for predicting no change", "least_change_taken_as_resolved": "4%"}, "mean coordination number": {"bar": "missed, with an error in a change of 13% (15% among films), against a bar of 10% and 69% for predicting no change", "least_change_taken_as_resolved": "17%"}}, "failed": {"Tauc gap, between like materials": "an error in a change of 29%, against a bar of 9% and 24% for predicting no change"}}, "atoms_in_the_cell": {"Ge": 30, "Se": 70}, "density_g_per_cm3": 4.119, "youngs_modulus_gpa": 13.925, "mean_coordination": 2.6, "mean_bond_length_angstrom": 2.375, "formation_energy_ev_per_atom": -0.178, "static_dielectric_constant": 7.778, "refractive_index": 2.42, "tauc_gap_ev": 1.616, "bulk_modulus_gpa": 10.809, "shear_modulus_gpa": 5.417, "electronic_dielectric_constant": 5.774, "hse06_gap_between_levels_at_gamma_ev": 1.525, "failures": [], "structure_from_the_learned_potential": {"cubic_cell_side_angstrom": 14.486, "positions_angstrom": {"Ge": [[12.975, 11.868, 7.763], [7.761, 1.239, 13.222], [11.072, 9.913, 10.374], [11.741, 3.775, 4.032], [1.581, 7.121, 9.811], [6.05, 13.302, 7.791], [5.807, 4.68, 0.782], [8.183, 3.679, 7.559], [14.372, 6.169, 2.471], [4.011, 10.929, 6.157], [6.169, 1.714, 2.058], [0.179, 0.272, 13.136], [13.802, 3.046, 6.11], [6.55, 8.45, 12.763], [14.218, 4.006, 9.492], [2.793, 12.2, 13.214], [12.146, 11.69, 3.159], [11.849, 8.422, 1.513], [9.506, 11.905, 7.881], [8.51, 8.011, 1.055], [3.734, 6.373, 12.434], [1.982, 5.318, 4.428], [8.016, 7.55, 10.335], [13.242, 14.192, 1.245], [5.848, 13.041, 0.347], [8.262, 2.578, 4.811], [0.098, 10.599, 10.758], [3.867, 8.343, 4.714], [6.136, 1.532, 9.972], [3.701, 11.252, 2.566]], "Se": [[12.727, 1.671, 4.501], [5.808, 9.588, 5.309], [10.023, 1.452, 12.426], [9.676, 11.822, 10.276], [6.578, 3.908, 5.834], [7.684, 2.932, 0.529], [2.289, 14.278, 12.185], [11.235, 13.307, 7.107], [5.223, 0.774, 6.761], [4.121, 1.468, 8.726], [5.114, 12.027, 12.826], [7.43, 3.505, 9.795], [14.417, 11.511, 5.977], [14.097, 13.024, 3.081], [8.892, 8.905, 3.266], [5.612, 1.558, 12.268], [4.12, 6.048, 5.159], [3.144, 8.932, 2.539], [3.279, 12.536, 4.555], [9.426, 5.723, 7.493], [2.386, 9.231, 6.315], [7.909, 9.794, 14.124], [4.521, 0.44, 0.991], [6.796, 6.555, 1.88], [0.382, 3.316, 11.668], [10.467, 7.065, 0.158], [8.081, 13.666, 14.376], [1.361, 6.513, 12.104], [2.091, 12.151, 1.008], [0.306, 6.964, 4.672], [10.452, 3.738, 12.614], [0.171, 1.508, 0.689], [4.996, 3.618, 2.781], [7.69, 12.32, 6.4], [4.371, 8.299, 13.639], [11.494, 10.72, 1.067], [0.293, 8.983, 9.015], [1.336, 5.299, 8.321], [10.527, 4.341, 10.293], [7.351, 0.62, 3.768], [11.975, 9.53, 8.093], [12.701, 9.967, 12.069], [4.032, 4.389, 13.71], [3.755, 7.869, 9.33], [12.807, 10.108, 4.838], [12.301, 4.897, 6.042], [2.089, 10.287, 11.957], [12.578, 4.698, 2.008], [7.493, 6.922, 8.103], [10.288, 7.797, 10.91], [10.424, 13.3, 3.557], [7.27, 13.963, 9.696], [6.656, 9.446, 10.625], [4.685, 5.963, 10.31], [9.465, 1.877, 6.719], [4.306, 11.789, 8.335], [14.102, 8.014, 1.015], [9.491, 3.984, 3.353], [9.812, 9.676, 7.159], [7.519, 6.308, 12.361], [11.004, 7.983, 3.744], [1.649, 3.257, 5.563], [10.919, 0.175, 1.674], [13.422, 1.419, 11.514], [6.028, 11.567, 2.182], [13.793, 2.023, 8.244], [13.369, 12.899, 13.716], [14.134, 12.673, 9.669], [1.942, 5.09, 2.059], [12.465, 5.573, 9.817]]}}, "structure_relaxed_by_dft": {"cubic_cell_side_angstrom": 14.591, "positions_angstrom": {"Ge": [[13.044, 11.949, 7.832], [8.016, 0.934, 13.388], [11.13, 9.884, 10.452], [11.611, 3.928, 4.022], [1.522, 7.304, 9.886], [6.081, 13.325, 7.925], [6.278, 4.881, 0.44], [8.243, 3.708, 7.672], [14.285, 6.245, 2.448], [4.04, 10.897, 6.18], [6.561, 1.719, 1.968], [0.329, 0.495, 13.365], [13.778, 3.209, 6.042], [6.493, 8.502, 12.866], [14.521, 4.005, 9.43], [2.803, 12.374, 13.433], [12.284, 11.814, 3.217], [11.785, 8.598, 1.514], [9.541, 11.862, 7.933], [8.325, 8.2, 1.251], [3.585, 6.356, 12.595], [1.877, 5.366, 4.346], [8.037, 7.585, 10.44], [13.364, 14.35, 1.322], [5.992, 13.004, 0.328], [8.221, 2.58, 4.91], [0.015, 10.803, 10.917], [3.829, 8.349, 4.603], [6.297, 1.483, 10.184], [3.768, 11.336, 2.6]], "Se": [[12.693, 1.844, 4.422], [5.795, 9.552, 5.233], [10.065, 0.995, 12.165], [9.722, 11.795, 10.326], [6.572, 3.916, 6.003], [8.435, 2.361, 0.625], [2.431, 14.499, 12.46], [11.25, 13.31, 7.147], [5.35, 0.765, 6.95], [4.272, 1.463, 8.929], [5.072, 12.048, 12.949], [7.596, 3.463, 9.932], [14.543, 11.647, 6.075], [14.242, 13.157, 3.127], [8.97, 9.38, 3.284], [5.904, 1.66, 12.497], [4.091, 6.025, 4.901], [3.033, 9.079, 2.496], [3.36, 12.575, 4.627], [9.448, 5.785, 7.607], [2.392, 9.199, 6.291], [7.863, 9.874, 14.192], [4.864, 0.404, 0.971], [6.54, 6.911, 1.983], [1.32, 2.955, 11.041], [10.293, 7.285, 0.237], [8.211, 13.286, 14.171], [1.216, 6.739, 12.154], [2.177, 12.386, 1.134], [0.246, 7.064, 4.625], [10.555, 3.255, 12.584], [0.208, 1.6, 0.886], [5.443, 3.67, 2.529], [7.711, 12.33, 6.5], [4.269, 8.423, 13.592], [11.634, 10.934, 1.075], [0.418, 9.322, 9.096], [1.178, 5.612, 8.224], [10.751, 4.2, 10.417], [7.392, 0.605, 3.914], [12.13, 9.586, 8.172], [12.746, 9.994, 12.168], [3.883, 4.586, 14.035], [3.765, 7.896, 9.463], [12.958, 10.224, 4.884], [12.271, 5.057, 6.006], [1.972, 10.505, 12.182], [12.339, 4.964, 2.023], [7.484, 6.921, 8.229], [10.374, 7.729, 10.86], [10.615, 13.465, 3.697], [7.263, 13.919, 9.891], [6.707, 9.502, 10.705], [4.523, 5.921, 10.45], [9.547, 1.941, 6.775], [4.332, 11.763, 8.369], [14.032, 8.088, 0.987], [9.327, 4.125, 3.466], [9.954, 9.662, 7.188], [7.495, 6.357, 12.457], [10.987, 8.263, 3.768], [1.541, 3.394, 5.65], [10.973, 14.5, 1.612], [13.929, 1.788, 11.666], [6.104, 11.553, 2.206], [13.673, 2.17, 8.154], [13.505, 13.256, 13.774], [14.007, 12.843, 9.817], [1.696, 5.072, 1.997], [12.823, 5.274, 10.547]]}}, "run_times": ["melt and quench on a learned NEP in LAMMPS, and an anneal on PET-MAD-S 1.6, 6 runs (100 atoms): 702 to 845 s each on 4 vCPUs (AMD EPYC, Intel Xeon).", "r²SCAN+rVV10 relaxation in VASP, 6 runs (100 atoms): 324 to 1,566 s each on 16 vCPUs (AMD EPYC, Intel Xeon).", "r²SCAN response to a field in VASP, 4 runs (100 atoms): 1,149 to 2,587 s each on 16 vCPUs (AMD EPYC, Intel Xeon).", "r²SCAN+rVV10 force constants in VASP, 4 runs (100 atoms): 496 to 670 s each on 16 vCPUs (AMD EPYC).", "r²SCAN+rVV10 elastic constants in VASP, 6 runs (100 atoms): 757 to 1,183 s each on 16 vCPUs (AMD EPYC, Intel Xeon).", "HSE06 levels in VASP, 4 runs (100 atoms): 161 to 279 s each on 16 vCPUs (AMD EPYC, Intel Xeon).", "r²SCAN optical spectrum in VASP, 4 runs (100 atoms): 405 to 673 s each on 16 vCPUs (AMD EPYC, Intel Xeon)."]}